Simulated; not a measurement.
{"formula": "C10H8O4N6", "space_group": "P-1", "property": "spin–orbit splittings at the band edges", "method": {"name": "r²SCAN with spin–orbit coupling", "program": "dft", "known_error": "In our tests on 11 semiconductors with no atom heavier than tellurium, r²SCAN's split-off energies were typically 5% under the measured ones (in Carrier and Wei, arXiv:cond-mat/0403409), while its gaps are usually too narrow, and its spin splittings have had only one test against measurement (Sakano et al., arXiv:1205.3005)."}, "notes": ["The bands, and so the gap, were made self-consistent with spin–orbit coupling, with no atom moved.", "The crystal has an inversion, which with time reversal keeps every level twofold, so no band's spins are split.", "Coordinates of k are in the reciprocal axes of the conventional cell.", "The remaining notes are on the crystal's structure and ground state.", "In a crystal of molecules, the gap in r²SCAN+rVV10 was typically 35 to 45% narrower than by G₀W₀ in our tests."], "values": {"r²SCAN_gap_without_the_coupling_eV": 3.0, "r²SCAN_gap_with_the_coupling_eV": 3.0, "valence_top_at": "zone-boundary point k = (0.5, 0, −0.5)", "conduction_bottom_at": "zone-boundary point k = (0.5, 0, −0.5)", "valence_spin_splitting_meV": 0, "valence_spin_splitting_coefficient_α_eV_Å": 0, "conduction_spin_splitting_meV": 0, "conduction_spin_splitting_coefficient_α_eV_Å": 0}, "structure": {"cell": {"a": 5.352, "b": 5.467, "c": 10.422, "alpha": 101.57, "beta": 105.33, "gamma": 97.38}, "sites": [["C", "2i", 0.0773, 0.3599, 0.0977], ["C", "2i", 0.1131, 0.4894, 0.895], ["C", "2i", 0.1097, 0.3446, 0.6657], ["C", "2i", 0.1892, 0.3504, 0.9906], ["C", "2i", 0.2707, 0.3767, 0.5717], ["H", "2i", 0.1733, 0.2492, 0.4712], ["H", "2i", 0.2956, 0.5741, 0.5636], ["H", "2i", 0.3376, 0.2367, 0.9808], ["H", "2i", 0.4664, 0.3365, 0.6136], ["O", "2i", 0.1051, 0.7862, 0.3618], ["O", "2i", 0.2405, 0.4913, 0.7957], ["N", "2i", 0.1422, 0.2268, 0.2003], ["N", "2i", 0.3145, 0.0994, 0.1971], ["N", "2i", 0.4685, 0.9751, 0.206]], "relaxed_in": "r²SCAN+rVV10", "starting_structure": "a measured one from the Crystallography Open Database"}, "ground_state": {"method": "r²SCAN+rVV10", "program": "dft", "energy_above_hull_meV_per_atom": 372, "magnetic_order": "none"}, "notes_on_the_results": {"notes": ["Without the coupling, neither edge is a threefold level that lies clear of the other bands, so no split-off energy is given."]}, "run_times": {"this_property": ["r²SCAN single point, 2 runs (28 atoms): 5 s (40 k-points) and 11 s (144 k-points) on 16 vCPUs (AMD EPYC).", "r²SCAN single point with band energies, 3 runs (28 atoms, 40 k-points): from 7 s (bands at 38 k-points) to 12 s (bands at 155 k-points) on 16 vCPUs (AMD EPYC), summing to 26 s.", "r²SCAN+SOC single point with band energies (28 atoms, 40 k-points, with a search for the band edges over many further k-points): 13 s on 16 vCPUs (AMD EPYC).", "Together these used 15 vCPU-minutes."]}}